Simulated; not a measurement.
{"formula": "Na2Mn2Se3", "space_group": "C2/c", "property": "magnetic ground state among collinear orders", "method": {"name": "r²SCAN", "program": "dft", "known_error": "On insulators without a U in our tests, it told rightly whether a magnet has a net moment or is an antiferromagnet in 124 of 135, missed measured ordered moments by 0.4 μB on average, and gave an order to 9 of 22 that really have none. Its competing phases and elements may have used any of our builds. Put on one zero, their energies agreed within 0.13 meV per atom in nine of ten, but about one magnetic run in fifty ended in another state."}, "notes": ["The moments are spins alone, and a site's is that within a sphere whose radius is about 0.4 of its atom's shortest bond.", "A label such as Mn1 counts that element's sites, in the structure's order."], "caution": "Some of these results are doubtful; see the notes after them.", "values": {"magnetic_order": "antiferromagnetic", "kind_of_order_is_decided_in_this_method": true, "net_moment_μB_per_formula_unit": 0.0, "site_moments_μB": {"Mn1": [4.16, -4.16], "Mn2": [4.2, -4.2]}, "list_of_orders": [{"order": "the ground state's order (spins opposed in all of the Mn1–Mn1 pairs at 3.19 Å, all of the Mn1–Mn2 pairs at 3.23 Å, all of the Mn2–Mn2 pairs at 4.21 Å and all of the Mn1–Mn1 pairs at 5.58 Å)", "energy_meV_per_magnetic_atom": -145}, {"order": "spins opposed in all of the Mn1–Mn1 pairs at 3.19 Å, all of the Mn1–Mn2 pairs at 3.23 Å, all of the Mn2–Mn2 pairs at 4.21 Å and none of the Mn1–Mn1 pairs at 5.58 Å", "energy_meV_per_magnetic_atom": -145}, {"order": "spins opposed in all of the Mn1–Mn1 pairs at 3.19 Å, all of the Mn1–Mn2 pairs at 3.23 Å, half of the Mn2–Mn2 pairs at 4.21 Å and none of the Mn1–Mn1 pairs at 5.58 Å", "energy_meV_per_magnetic_atom": -144}, {"order": "parallel spins", "energy_meV_per_magnetic_atom": 0}]}, "structure": {"cell": {"a": 15.432, "b": 13.788, "c": 7.181, "beta": 117.39}, "sites": [["Na", "4e", 0, 0.068, 0.25], ["Na", "4e", 0, 0.7819, 0.25], ["Na", "8f", 0.1062, 0.416, 0.6443], ["Mn", "8f", 0.1883, 0.2392, 0.2658], ["Mn", "8f", 0.2124, 0.0782, 0.7935], ["Se", "8f", 0.1099, 0.3842, 0.0486], ["Se", "8f", 0.1322, 0.2193, 0.5466], ["Se", "8f", 0.1499, 0.0757, 0.0703]], "relaxed_in": "r²SCAN", "starting_structure": "a calculated one from the Materials Project"}, "ground_state": {"method": "r²SCAN", "program": "dft", "energy_above_hull_meV_per_atom": 0}, "notes_on_the_results": {"notes": ["By their coarse meshes of k-points, the list's energies can be several meV off.", "Spins are opposed in all of the Mn1–Mn1 pairs at 3.02 Å and in all of the Mn1–Mn2 pairs at 3.08 Å.", "This is the lowest state found from 55 collinear starts. The list's distances and energies, per Mn, are from rougher runs with fewer k-points, on the structure relaxed from parallel spins. With the two compared states relaxed and with the full k-points, this state lies 168 meV per Mn below parallel spins. The list leaves out further states, from −144 up.", "By our own fit to the orders' energies, the couplings compete. So a non-collinear order, which this search leaves out, may be lower.", "Without a U, the gap in r²SCAN of a compound with moments on an open d shell can be several times too narrow."]}}